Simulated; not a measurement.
{"formula": "AuAsO3", "space_group": "C2/m", "property": "Seebeck coefficient against doping and temperature", "of": {"carriers": "holes"}, "method": {"name": "Boltzmann equation at a constant relaxation time, on r²SCAN's bands with spin–orbit coupling", "program": "The DFT code and BoltzTraP2 26.3.1", "known_error": "In our tests on six undoped semimetals at 300 K, it had the wrong sign in four, and missed the measured coefficients by 9 to 177 μV/K. In later tests with the DFT code on ScAs and WSi₂, whose bands overlap by over 1 eV, it had the right signs, and missed their small coefficients by up to 7 μV/K. In our tests on 18 doped crystals with gaps under 1 eV in r²SCAN, it missed 76 measured coefficients by 24 μV/K in the median, and nine in ten by under 100."}, "notes": ["BoltzTraP2 interpolated the bands from 485 k-points that symmetry leaves distinct, and misses further points near the edges by about 1 meV.", "Each mass is that of one parabolic band with as many holes and the same conductivity or Seebeck coefficient. Those are of the holes alone, and count the undoped crystal's own among them.", "The values without an axis are for grains of all orientations side by side. In so low a symmetry the axes are the conductivity's principal ones, which are found anew at each doping and temperature.", "While one sign of carrier conducts, the coefficient depends on how the relaxation time changes with energy, and not on its length. The second set of values has scattering in proportion to the density of states, which in doped crystals missed measurements by more, nearly always falling short, and sometimes had the wrong sign. Among undoped semimetals it had the measured sign in CoSi, NbP, NbAs, TaAs and ScAs, but on r²SCAN's bands not in Fe₂VAl.", "Doping only moves the Fermi level in the static crystal's bands, which is crude at 10²¹ per cm³. Phonon drag and polarons are left out, and whether the crystal can be so doped or so heated isn't calculated."], "caution": "Some of these results are doubtful; see the notes after them.", "values": {"net_doping_per_cm3": [1e+18, 1e+19, 1e+20, 1e+21], "seebeck_coefficient_microvolt_per_K": {"300 K": [1, 14, 85, 26], "600 K": [-9, -4, 41, 56], "900 K": [-21, -18, 9, 75]}, "seebeck_coefficient_with_scattering_by_density_of_states_microvolt_per_K": {"300 K": [-15, -10, 20, 16], "600 K": [-59, -56, -29, 25], "900 K": [-83, -82, -68, 20]}, "seebeck_coefficient_by_axis_microvolt_per_K": {"best conducting": {"300 K": [-4, 11, 80, 21], "600 K": [-15, -11, 29, 48], "900 K": [-37, -35, -10, 67]}, "second": {"300 K": [21, 30, 86, 16], "600 K": [11, 16, 55, 43], "900 K": [6, 9, 33, 58]}, "third": {"300 K": [-27, -7, 104, 45], "600 K": [-22, -15, 52, 82], "900 K": [-16, -13, 25, 105]}}, "conductivity_over_relaxation_time_1e18_per_ohm_m_s": {"300 K": [4.9, 4.9, 7.2, 26], "600 K": [9.4, 9.4, 9.8, 26], "900 K": [14, 14, 14, 25]}, "conductivity_over_relaxation_time_by_axis_1e18_per_ohm_m_s": {"best conducting": {"300 K": [8.3, 8.4, 12, 37], "600 K": [15, 15, 16, 36], "900 K": [21, 21, 21, 35]}, "second": {"300 K": [4.4, 4.5, 6.5, 21], "600 K": [8.0, 8.0, 8.7, 21], "900 K": [11, 11, 12, 21]}, "third": {"300 K": [1.9, 1.9, 2.8, 20], "600 K": [4.9, 4.9, 5.1, 20], "900 K": [8.3, 8.3, 8.3, 20]}}, "undoped_seebeck_coefficient_microvolt_per_K": {"300 K": -1, "600 K": -10, "900 K": -21}, "undoped_seebeck_coefficient_with_scattering_by_density_of_states_microvolt_per_K": {"300 K": -15, "600 K": -59, "900 K": -83}, "undoped_seebeck_coefficient_by_axis_microvolt_per_K": {"best conducting": {"300 K": -6, "600 K": -16, "900 K": -37}, "second": {"300 K": 20, "600 K": 11, "900 K": 6}, "third": {"300 K": -29, "600 K": -23, "900 K": -17}}, "undoped_conductivity_over_relaxation_time_1e18_per_ohm_m_s": {"300 K": 4.9, "600 K": 9.4, "900 K": 14}, "undoped_conductivity_over_relaxation_time_by_axis_1e18_per_ohm_m_s": {"best conducting": {"300 K": 8.3, "600 K": 15, "900 K": 21}, "second": {"300 K": 4.4, "600 K": 8.0, "900 K": 11}, "third": {"300 K": 1.9, "600 K": 4.9, "900 K": 8.3}}, "undoped_carriers_of_each_sign_per_cm3": {"300 K": 3.3e+19, "600 K": 9.1e+19, "900 K": 1.6e+20}, "fermi_level_below_the_valence_band_top_eV": {"300 K": [0.01, 0.02, 0.06, 0.24], "600 K": [0.01, 0.01, 0.04, 0.23], "900 K": [-0.01, 0.0, 0.02, 0.22]}, "conductivity_mass_in_electron_masses": {"300 K": [0.41, 0.42, 0.47, 1.1], "600 K": [0.61, 0.61, 0.65, 1.1], "900 K": [0.8, 0.8, 0.83, 1.2]}, "seebeck_mass_in_electron_masses": {"300 K": [1.1, 1.1, 1.1, 0.86], "600 K": [1.1, 1.1, 1.0, 0.98], "900 K": [1.1, 1.1, 1.0, 1.0]}, "highest_power_factor_over_relaxation_time_1e10_W_per_m_K2_s": {"300 K": 6.4, "600 K": 9.3, "900 K": 14}, "doping_at_that_power_factor_per_cm3": {"300 K": 2e+20, "600 K": 5e+20, "900 K": 1e+21}, "seebeck_coefficient_at_that_power_factor_microvolt_per_K": {"300 K": 81, "600 K": 73, "900 K": 75}, "overlap_of_these_bands_eV": 0.04}, "structure": {"cell": {"a": 4.976, "b": 8.406, "c": 6.325, "beta": 104.47}, "sites": [["Au", "4g", 0, 0.1719, 0], ["As", "4h", 0, 0.3397, 0.5], ["O", "4i", 0.4386, 0, 0.6721], ["O", "8j", 0.1333, 0.1871, 0.3377]], "relaxed_in": "r²SCAN", "starting_structure": "a calculated one from the Open Quantum Materials Database"}, "ground_state": {"method": "r²SCAN", "program": "dft", "energy_above_hull_meV_per_atom": 57, "magnetic_order": "none"}, "notes_on_the_results": {"notes": ["The undoped crystal's own electrons and holes change the coefficient by 10 μV/K or more up to 10²⁰ per cm³ at 300 K, up to 10²⁰ at 600 K and up to 10²¹ at 900 K, and the second set's often at heavier doping and lower temperature too. Those values, of which some even have their sign reversed, hang on the overlap, and on giving electrons and holes the same relaxation time. r²SCAN can close a real gap. HSE06 gives these bands a gap of 0.30 eV.", "The bands have an overlap of 0.04 eV, against an overlap of 0.06 eV without spin–orbit coupling. A narrow gap or an overlap can change much with the method, and these results with it.", "Within 0.3 eV of their top, the valence bands have maxima at a point near k = (0.13, 0.01, −0.17) (2 valleys). Here k is in the reciprocal axes of the conventional cell. Valleys with a barrier of under 15 meV between them count as one.", "If the real crystal has a gap, even HSE06 may leave it too narrow or closed, since the structure was relaxed without one, which can move the bonds that set it.", "The undoped values hang on the overlap, and the coefficient above all on the assumption that electrons and holes have the same relaxation time.", "The highest power factor is sought among the dopings of 10¹⁷ to 10²¹ per cm³ that give the coefficient the carriers' own sign, and leave the Fermi level within 0.5 eV of the overlap. At 900 K it is still rising at one of those limits. At 300, 600 and 900 K its coefficient is under 100 μV/K in size, so the carriers' own conduction of heat would leave a poor thermoelectric.", "The remaining notes are on the crystal's structure and ground state.", "The ground state's bands, in r²SCAN, touch or overlap only slightly, and that functional can close a real gap."]}, "run_times": {"this_property": ["r²SCAN+SOC single point with band energies, 4 runs (10 atoms, 420 k-points): from 25 s (bands at 76 k-points) to 47 s (bands at 229 k-points) on 16 vCPUs (Intel Xeon), summing to 2.4 min.", "BoltzTraP2, band interpolation and Boltzmann transport (10 atoms, 2 bands, 485 irreducible k-points): 26 s on 4 vCPUs (Intel Xeon).", "BoltzTraP2, band interpolation and search for valleys (10 atoms, 2 bands, 485 irreducible k-points): 25 s on 4 vCPUs (Intel Xeon).", "Together these used 42 vCPU-minutes."]}}